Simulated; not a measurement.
{"formula": "Gd2O2(CO3)", "space_group": "Cmcm", "property": "electric field gradients and quadrupole couplings", "method": {"name": "r²SCAN", "program": "dft", "known_error": "In our tests on 74 crystals, none a known magnet or with a U, 83 quadrupole couplings lay typically 10% from the measured ones, but small ones can be far off, and in four salts with nearly degenerate d orbitals Fe's Mössbauer splittings were mostly 1.6 to 3 times too large."}, "notes": ["The gradients are for atoms at rest. Vzz is the tensor's principal value of largest size. A coupling is the size of eQVzz/h, for the isotope's tabulated quadrupole moment Q (Stone, IAEA, INDC(NDS)-0833, 2021). A site's number counts its element's sites in the structure's order.", "Spin–orbit coupling is left out, which can move the gradients at and beside Gd. In our tests it moved some heavy elements' by next to nothing, and Bi's in Bi₂Se₃ by over half.", "The gradient at Gd is less sure than the known error says: in our tests on three metals, Gd's was 0.4 to 1.6 times the measured one.", "The gradients are those of the magnetic state, whose order, uneven filling of the orbitals or slight distortion can give a site a gradient or an asymmetry that the structure's symmetry forbids. Where it makes a site's atoms differ, the largest is given. An NQR line leaves out the hyperfine field of that order, which would split it.", "The remaining notes are on the crystal's structure and ground state.", "The gap in r²SCAN is typically 20 to 30% too narrow, by our tests.", "r²SCAN can choose the wrong magnetic order, or give one to a crystal that really has none."], "caution": "Some of these results are doubtful; see the notes after them.", "values": {"sites": {"Gd": {"Vzz_1e21_V_per_m2": -6.7, "asymmetry": 0.45, "isotope": "155Gd", "quadrupole_coupling_size_MHz": 206, "highest_NQR_line_MHz": 106}, "C": {"Vzz_1e21_V_per_m2": 2.92, "asymmetry": 0.19}, "O1": {"Vzz_1e21_V_per_m2": 10.4, "asymmetry": 0.88, "Vzz_axis": "along b (towards a neighbouring C)", "isotope": "17O", "quadrupole_coupling_size_MHz": 6.46, "highest_NQR_line_MHz": 1.74}, "O2": {"Vzz_1e21_V_per_m2": -1.23, "asymmetry": 0.41, "Vzz_axis": "along c (towards a neighbouring Gd)", "isotope": "17O", "quadrupole_coupling_size_MHz": 0.764, "highest_NQR_line_MHz": 0.222}, "O3": {"Vzz_1e21_V_per_m2": 12.8, "asymmetry": 0.9, "Vzz_axis": "towards a neighbouring C", "isotope": "17O", "quadrupole_coupling_size_MHz": 7.9, "highest_NQR_line_MHz": 2.12}}}, "structure": {"cell": {"a": 3.826, "b": 6.915, "c": 15.305}, "sites": [["Gd", "8f", 0, 0.1651, 0.0939], ["C", "4c", 0, 0.428, 0.25], ["O", "4c", 0, 0.2444, 0.25], ["O", "8f", 0, 0.1638, 0.5574], ["O", "8f", 0, 0.4843, 0.6757]], "relaxed_in": "r²SCAN", "starting_structure": "a calculated one, made by putting other elements into a structure from the Materials Project or the Crystallography Open Database and relaxing it with the learned potential PET-OMat"}, "ground_state": {"method": "r²SCAN", "program": "dft", "energy_above_hull_meV_per_atom": 0, "magnetic_order": "antiferromagnetic"}, "notes_on_the_results": {"notes": ["By Löwdin's projections, O1's p orbital along the axis of Vzz holds 1.45 electrons, and the two across it 1.69 each on average; O2's p orbital along the axis of Vzz holds 1.68 electrons, and the two across it 1.65 each on average; O3's p orbital along the axis of Vzz holds 1.42 electrons, and the two across it 1.73 each on average. These counts move charge from anions to cations, so they compare only between sites with like neighbours, and to about 0.03 electron. In our tests such counts followed large changes of a gradient, but not always those of about 10%.", "Where the asymmetry is near 1, Vzz's sign and axis say little."]}, "run_times": {"this_property": ["r²SCAN single point with electric field gradients (16 atoms, 200 k-points, spin-polarised): 74 s on 16 vCPUs (Intel Xeon).", "r²SCAN single point (16 atoms, 200 k-points, spin-polarised): 90 s on 16 vCPUs (Intel Xeon).", "Together these used 44 vCPU-minutes."]}}